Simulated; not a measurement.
{"series": "Wet etching of Si(OSiH₃)₃–NHSiH₃, with 3 further water molecules", "what_changes": "the etchant", "about": "These values are gathered from the members' own records, and the series may have further members that aren't given here. A pair of members is compared in the methods that have both. The methods disagree on it if two put it in opposite orders, each by more than any stated margin, and it's otherwise too close to tell if one is within that margin. Signs are counted likewise. A percentage is null where the mean size is within the margin. Agreement between methods doesn't show that they're right.", "quantities": [{"quantity": "the free-energy barrier at 25 °C, in kJ/mol, as the largest rise from the separate reactants, their complex or an intermediate", "methods_and_checks": ["Each cluster is a free molecule, whose name gives the bond that breaks after a dash, or as atoms 1 and 2 of its SMILES, and one step's rate isn't a film's etch rate. The functionals' values are def2-TZVPD single points by PySCF 2.15.1, in SMD water unless another continuum is named, on B3LYP-D4's structures, which a learned potential proposed, and with B3LYP-D4's vibrations. Any CCSD(T) is Psi4 1.11's DLPNO, with MP2's correction to the basis limit and ωB97M-V's solvation. The separate reactants are the cluster alone, and the etchant with its waters, each at 1 mol/L but for water, which is pure. Every method's barrier is along the path whose top is the lowest found by ωB97M-V, though it may start from a minimum beside that path, and every method's highest free energy is on that same path, which needn't be the lowest by the other methods. These calculations missed their check against measurements. ωB97M-V's barriers are 13 kJ/mol (17%) off on average for molecules in water, and order 49 of 53 clearly different pairs rightly, but its differences are about as far off as the measured ones are large. Against films' etch rates it's 27 kJ/mol (30%) off for Si, Ge and their compounds, and 44 (54%) too low for metals' oxides. It orders only 24 of 35 clear pairs of films rightly, and wrongly makes nitride faster than silica in dilute HF, and Ge slower than Si in H₂O₂.", {"for": ["OH⁻", "H₃O⁺ (hydrolysis)", "water, helped by H₃PO₄", "water, helped by NH₃", "OH⁻ with N(CH₃)₄⁺"], "about": "Water's own path also runs in such a bath, so a barrier above water's doesn't mean that this etchant slows the step."}, {"for": ["two HF", "HF with H₃O⁺", "F⁻ with NH₄⁺", "HF₂⁻ with NH₄⁺", "HF with HCl", "HF with H₃PO₄", "H₃PO₄ with H₃O⁺", "OH⁻ with N(CH₃)₄⁺"], "about": "The etchant's parts start together, and the cost of bringing them together from a dilute bath is left out."}], "members": [{"member": "water", "note": "Associative.", "ωB97M-V": 81.1, "PBE0-D3(BJ)": 77.5, "r²SCAN-D4": 70.0, "LC-ωPBE-D3(BJ)": 77.6, "ωB97M-V in C-PCM": 91.2}, {"member": "OH⁻", "note": "Associative.", "ωB97M-V": 39.9, "PBE0-D3(BJ)": 48.9, "r²SCAN-D4": 38.0, "LC-ωPBE-D3(BJ)": 48.9, "ωB97M-V in C-PCM": 38.8}, {"member": "H₃O⁺ (hydrolysis)", "note": "Associative.", "ωB97M-V": 53.1, "PBE0-D3(BJ)": 59.5, "r²SCAN-D4": 58.0, "LC-ωPBE-D3(BJ)": 54.5, "ωB97M-V in C-PCM": 54.4}, {"member": "HF", "note": "Associative.", "ωB97M-V": 57.9, "PBE0-D3(BJ)": 61.0, "r²SCAN-D4": 51.5, "LC-ωPBE-D3(BJ)": 59.8, "ωB97M-V in C-PCM": 66.1}, {"member": "F⁻", "note": "Associative.", "ωB97M-V": 83.8, "PBE0-D3(BJ)": 79.4, "r²SCAN-D4": 71.5, "LC-ωPBE-D3(BJ)": 81.0, "ωB97M-V in C-PCM": 82.6}, {"member": "HF₂⁻", "note": "Associative.", "ωB97M-V": 55.0, "PBE0-D3(BJ)": 61.0, "r²SCAN-D4": 46.5, "LC-ωPBE-D3(BJ)": 63.8, "ωB97M-V in C-PCM": 60.1}, {"member": "two HF", "note": "Associative. Its zero leaves out the coming together of HF and HF from a dilute bath, whose free energy is +4 kJ/mol by ωB97M-V at 1 mol/L, from three waters round each.", "ωB97M-V": 46.5, "PBE0-D3(BJ)": 56.6, "r²SCAN-D4": 48.0, "LC-ωPBE-D3(BJ)": 49.0, "ωB97M-V in C-PCM": 52.8}, {"member": "H₂F₃⁻", "note": "Associative.", "ωB97M-V": 50.8, "PBE0-D3(BJ)": 60.0, "r²SCAN-D4": 43.4, "LC-ωPBE-D3(BJ)": 59.1, "ωB97M-V in C-PCM": 63.2}, {"member": "HF with H₃O⁺", "note": "Associative. Its zero leaves out the coming together of HF and H₃O⁺ from a dilute bath, whose free energy is +21 kJ/mol by ωB97M-V at 1 mol/L, from three waters round each.", "ωB97M-V": 34.5, "PBE0-D3(BJ)": 42.7, "r²SCAN-D4": 40.0, "LC-ωPBE-D3(BJ)": 36.7, "ωB97M-V in C-PCM": 32.3}, {"member": "F⁻ with NH₄⁺", "note": "Associative. Its zero leaves out the coming together of F⁻ and NH₄⁺ from a dilute bath, whose free energy is −6 kJ/mol by ωB97M-V at 1 mol/L, from three waters round each.", "ωB97M-V": 63.0, "PBE0-D3(BJ)": 63.7, "r²SCAN-D4": 58.8, "LC-ωPBE-D3(BJ)": 66.3, "ωB97M-V in C-PCM": 63.6}, {"member": "HF₂⁻ with NH₄⁺", "note": "Associative. Its zero leaves out the coming together of HF₂⁻ and NH₄⁺ from a dilute bath, whose free energy is +11 kJ/mol by ωB97M-V at 1 mol/L, from three waters round each.", "ωB97M-V": 51.8, "PBE0-D3(BJ)": 58.4, "r²SCAN-D4": 45.6, "LC-ωPBE-D3(BJ)": 53.4, "ωB97M-V in C-PCM": 61.3}, {"member": "HF with HCl", "note": "Associative. Its zero leaves out the coming together of Cl⁻, H₃O⁺ and HF from a dilute bath, whose free energy is +45 kJ/mol by ωB97M-V at 1 mol/L, from three waters round each.", "ωB97M-V": 33.9, "PBE0-D3(BJ)": 43.6, "r²SCAN-D4": 39.4, "LC-ωPBE-D3(BJ)": 36.8, "ωB97M-V in C-PCM": 32.4}, {"member": "HF with H₃PO₄", "note": "Associative. Its zero leaves out the coming together of HF and H₃PO₄ from a dilute bath, whose free energy is +3 kJ/mol by ωB97M-V at 1 mol/L, from three waters round each.", "ωB97M-V": 55.8, "PBE0-D3(BJ)": 59.0, "r²SCAN-D4": 50.8, "LC-ωPBE-D3(BJ)": 53.0, "ωB97M-V in C-PCM": 71.1}, {"member": "H₃PO₄", "note": "Associative.", "ωB97M-V": 56.5, "PBE0-D3(BJ)": 56.6, "r²SCAN-D4": 57.1, "LC-ωPBE-D3(BJ)": 52.5, "ωB97M-V in C-PCM": 60.5}, {"member": "H₂PO₄⁻", "note": "Associative.", "ωB97M-V": 65.3, "PBE0-D3(BJ)": 59.0, "r²SCAN-D4": 54.3, "LC-ωPBE-D3(BJ)": 56.3, "ωB97M-V in C-PCM": 68.0}, {"member": "H₃PO₄ with H₃O⁺", "note": "Associative. Its zero leaves out the coming together of H₃PO₄ and H₃O⁺ from a dilute bath, whose free energy is +10 kJ/mol by ωB97M-V at 1 mol/L, from three waters round each.", "ωB97M-V": 43.4, "PBE0-D3(BJ)": 47.6, "r²SCAN-D4": 49.8, "LC-ωPBE-D3(BJ)": 43.2, "ωB97M-V in C-PCM": 48.3}, {"member": "water, helped by H₃PO₄", "note": "Associative.", "ωB97M-V": 61.8, "PBE0-D3(BJ)": 67.7, "r²SCAN-D4": 64.6, "LC-ωPBE-D3(BJ)": 58.9, "ωB97M-V in C-PCM": 67.8}, {"member": "water, helped by NH₃", "note": "Associative.", "ωB97M-V": 61.1, "PBE0-D3(BJ)": 56.3, "r²SCAN-D4": 49.9, "LC-ωPBE-D3(BJ)": 54.9, "ωB97M-V in C-PCM": 67.3}, {"member": "OH⁻ with N(CH₃)₄⁺", "note": "Associative. Its zero leaves out the coming together of C₄H₁₂N⁺ and OH⁻ from a dilute bath, whose free energy is +6 kJ/mol by ωB97M-V at 1 mol/L, from three waters round each.", "ωB97M-V": 51.6, "PBE0-D3(BJ)": 44.7, "r²SCAN-D4": 40.3, "LC-ωPBE-D3(BJ)": 48.2, "ωB97M-V in C-PCM": 51.3}, {"member": "HO₂⁻, keeping its O–O bond", "note": "Associative.", "ωB97M-V": 42.9, "PBE0-D3(BJ)": 50.8, "r²SCAN-D4": 37.9, "LC-ωPBE-D3(BJ)": 51.2, "ωB97M-V in C-PCM": 43.6}], "agreement": {"margin": 4.0, "all methods": {"on_each_member's_sign": {"agree": 20, "disagree": 0}, "on_each_pair's_order": {"agree": 92, "disagree": 30, "too_close_to_tell": 68}}, "PBE0-D3(BJ) against ωB97M-V": {"on_each_member's_sign": {"agree": 20, "disagree": 0}, "on_each_pair's_order": {"agree": 120, "disagree": 4, "too_close_to_tell": 66}, "mean_difference": 3.22, "mean_absolute_difference_as_percent_of_the_mean_size": 10.7, "mean_absolute_difference_in_changes_between_members_as_percent_of_their_mean_size": 44.5}, "r²SCAN-D4 against ωB97M-V": {"on_each_member's_sign": {"agree": 20, "disagree": 0}, "on_each_pair's_order": {"agree": 122, "disagree": 8, "too_close_to_tell": 60}, "mean_difference": -3.71, "mean_absolute_difference_as_percent_of_the_mean_size": 11.8, "mean_absolute_difference_in_changes_between_members_as_percent_of_their_mean_size": 50.8}, "LC-ωPBE-D3(BJ) against ωB97M-V": {"on_each_member's_sign": {"agree": 20, "disagree": 0}, "on_each_pair's_order": {"agree": 125, "disagree": 6, "too_close_to_tell": 59}, "mean_difference": 0.77, "mean_absolute_difference_as_percent_of_the_mean_size": 7.8, "mean_absolute_difference_in_changes_between_members_as_percent_of_their_mean_size": 40.3}, "ωB97M-V in C-PCM against ωB97M-V": {"on_each_member's_sign": {"agree": 20, "disagree": 0}, "on_each_pair's_order": {"agree": 140, "disagree": 1, "too_close_to_tell": 49}, "mean_difference": 4.35, "mean_absolute_difference_as_percent_of_the_mean_size": 9.1, "mean_absolute_difference_in_changes_between_members_as_percent_of_their_mean_size": 38.9}}}, {"quantity": "the path's highest free energy above the separate reactants at 25 °C, in kJ/mol", "methods_and_checks": ["Each cluster is a free molecule, whose name gives the bond that breaks after a dash, or as atoms 1 and 2 of its SMILES, and one step's rate isn't a film's etch rate. The functionals' values are def2-TZVPD single points by PySCF 2.15.1, in SMD water unless another continuum is named, on B3LYP-D4's structures, which a learned potential proposed, and with B3LYP-D4's vibrations. Any CCSD(T) is Psi4 1.11's DLPNO, with MP2's correction to the basis limit and ωB97M-V's solvation. The separate reactants are the cluster alone, and the etchant with its waters, each at 1 mol/L but for water, which is pure. Every method's barrier is along the path whose top is the lowest found by ωB97M-V, though it may start from a minimum beside that path, and every method's highest free energy is on that same path, which needn't be the lowest by the other methods. These calculations missed their check against measurements. ωB97M-V's barriers are 13 kJ/mol (17%) off on average for molecules in water, and order 49 of 53 clearly different pairs rightly, but its differences are about as far off as the measured ones are large. Against films' etch rates it's 27 kJ/mol (30%) off for Si, Ge and their compounds, and 44 (54%) too low for metals' oxides. It orders only 24 of 35 clear pairs of films rightly, and wrongly makes nitride faster than silica in dilute HF, and Ge slower than Si in H₂O₂.", {"for": ["OH⁻", "H₃O⁺ (hydrolysis)", "water, helped by H₃PO₄", "water, helped by NH₃", "OH⁻ with N(CH₃)₄⁺"], "about": "Water's own path also runs in such a bath, so a barrier above water's doesn't mean that this etchant slows the step."}, {"for": ["two HF", "HF with H₃O⁺", "F⁻ with NH₄⁺", "HF₂⁻ with NH₄⁺", "HF with HCl", "HF with H₃PO₄", "H₃PO₄ with H₃O⁺", "OH⁻ with N(CH₃)₄⁺"], "about": "The etchant's parts start together, and the cost of bringing them together from a dilute bath is left out."}], "members": [{"member": "water", "ωB97M-V": 81.1, "PBE0-D3(BJ)": 77.5, "r²SCAN-D4": 70.0, "LC-ωPBE-D3(BJ)": 77.6, "ωB97M-V in C-PCM": 91.2}, {"member": "OH⁻", "ωB97M-V": 39.9, "PBE0-D3(BJ)": 48.9, "r²SCAN-D4": 38.0, "LC-ωPBE-D3(BJ)": 48.9, "ωB97M-V in C-PCM": 38.8}, {"member": "H₃O⁺ (hydrolysis)", "ωB97M-V": 53.1, "PBE0-D3(BJ)": 59.5, "r²SCAN-D4": 58.0, "LC-ωPBE-D3(BJ)": 54.5, "ωB97M-V in C-PCM": 54.4}, {"member": "HF", "ωB97M-V": 57.9, "PBE0-D3(BJ)": 61.0, "r²SCAN-D4": 51.5, "LC-ωPBE-D3(BJ)": 59.8, "ωB97M-V in C-PCM": 66.1}, {"member": "F⁻", "ωB97M-V": 83.8, "PBE0-D3(BJ)": 79.4, "r²SCAN-D4": 71.5, "LC-ωPBE-D3(BJ)": 81.0, "ωB97M-V in C-PCM": 82.6}, {"member": "HF₂⁻", "ωB97M-V": 55.0, "PBE0-D3(BJ)": 61.0, "r²SCAN-D4": 46.5, "LC-ωPBE-D3(BJ)": 63.8, "ωB97M-V in C-PCM": 60.1}, {"member": "two HF", "ωB97M-V": 46.5, "PBE0-D3(BJ)": 56.6, "r²SCAN-D4": 48.0, "LC-ωPBE-D3(BJ)": 49.0, "ωB97M-V in C-PCM": 52.8}, {"member": "H₂F₃⁻", "ωB97M-V": 50.8, "PBE0-D3(BJ)": 60.0, "r²SCAN-D4": 43.4, "LC-ωPBE-D3(BJ)": 59.1, "ωB97M-V in C-PCM": 63.2}, {"member": "HF with H₃O⁺", "ωB97M-V": 34.5, "PBE0-D3(BJ)": 42.7, "r²SCAN-D4": 40.0, "LC-ωPBE-D3(BJ)": 36.7, "ωB97M-V in C-PCM": 32.3}, {"member": "F⁻ with NH₄⁺", "ωB97M-V": 63.0, "PBE0-D3(BJ)": 63.7, "r²SCAN-D4": 58.8, "LC-ωPBE-D3(BJ)": 66.3, "ωB97M-V in C-PCM": 63.6}, {"member": "HF₂⁻ with NH₄⁺", "ωB97M-V": 51.8, "PBE0-D3(BJ)": 58.4, "r²SCAN-D4": 45.6, "LC-ωPBE-D3(BJ)": 53.4, "ωB97M-V in C-PCM": 61.3}, {"member": "HF with HCl", "ωB97M-V": 33.9, "PBE0-D3(BJ)": 43.6, "r²SCAN-D4": 39.4, "LC-ωPBE-D3(BJ)": 36.8, "ωB97M-V in C-PCM": 32.4}, {"member": "HF with H₃PO₄", "ωB97M-V": 55.8, "PBE0-D3(BJ)": 59.0, "r²SCAN-D4": 50.8, "LC-ωPBE-D3(BJ)": 53.0, "ωB97M-V in C-PCM": 71.1}, {"member": "H₃PO₄", "ωB97M-V": 56.5, "PBE0-D3(BJ)": 56.6, "r²SCAN-D4": 57.1, "LC-ωPBE-D3(BJ)": 52.5, "ωB97M-V in C-PCM": 60.5}, {"member": "H₂PO₄⁻", "ωB97M-V": 65.3, "PBE0-D3(BJ)": 59.0, "r²SCAN-D4": 54.3, "LC-ωPBE-D3(BJ)": 56.3, "ωB97M-V in C-PCM": 68.0}, {"member": "H₃PO₄ with H₃O⁺", "ωB97M-V": 43.4, "PBE0-D3(BJ)": 47.6, "r²SCAN-D4": 49.8, "LC-ωPBE-D3(BJ)": 43.2, "ωB97M-V in C-PCM": 48.3}, {"member": "water, helped by H₃PO₄", "ωB97M-V": 61.8, "PBE0-D3(BJ)": 67.7, "r²SCAN-D4": 64.6, "LC-ωPBE-D3(BJ)": 58.9, "ωB97M-V in C-PCM": 67.8}, {"member": "water, helped by NH₃", "ωB97M-V": 61.1, "PBE0-D3(BJ)": 56.3, "r²SCAN-D4": 49.9, "LC-ωPBE-D3(BJ)": 54.9, "ωB97M-V in C-PCM": 67.3}, {"member": "OH⁻ with N(CH₃)₄⁺", "ωB97M-V": 39.4, "PBE0-D3(BJ)": 42.0, "r²SCAN-D4": 36.2, "LC-ωPBE-D3(BJ)": 39.9, "ωB97M-V in C-PCM": 37.5}, {"member": "HO₂⁻, keeping its O–O bond", "ωB97M-V": 42.9, "PBE0-D3(BJ)": 50.8, "r²SCAN-D4": 37.9, "LC-ωPBE-D3(BJ)": 51.2, "ωB97M-V in C-PCM": 43.6}], "agreement": {"margin": 4.0, "all methods": {"on_each_member's_sign": {"agree": 20, "disagree": 0}, "on_each_pair's_order": {"agree": 97, "disagree": 26, "too_close_to_tell": 67}}, "PBE0-D3(BJ) against ωB97M-V": {"on_each_member's_sign": {"agree": 20, "disagree": 0}, "on_each_pair's_order": {"agree": 125, "disagree": 1, "too_close_to_tell": 64}, "mean_difference": 3.69, "mean_absolute_difference_as_percent_of_the_mean_size": 10.4, "mean_absolute_difference_in_changes_between_members_as_percent_of_their_mean_size": 38.9}, "r²SCAN-D4 against ωB97M-V": {"on_each_member's_sign": {"agree": 20, "disagree": 0}, "on_each_pair's_order": {"agree": 127, "disagree": 6, "too_close_to_tell": 57}, "mean_difference": -3.31, "mean_absolute_difference_as_percent_of_the_mean_size": 11.2, "mean_absolute_difference_in_changes_between_members_as_percent_of_their_mean_size": 47.1}, "LC-ωPBE-D3(BJ) against ωB97M-V": {"on_each_member's_sign": {"agree": 20, "disagree": 0}, "on_each_pair's_order": {"agree": 127, "disagree": 6, "too_close_to_tell": 57}, "mean_difference": 0.965, "mean_absolute_difference_as_percent_of_the_mean_size": 7.6, "mean_absolute_difference_in_changes_between_members_as_percent_of_their_mean_size": 38.0}, "ωB97M-V in C-PCM against ωB97M-V": {"on_each_member's_sign": {"agree": 20, "disagree": 0}, "on_each_pair's_order": {"agree": 143, "disagree": 1, "too_close_to_tell": 46}, "mean_difference": 4.27, "mean_absolute_difference_as_percent_of_the_mean_size": 9.4, "mean_absolute_difference_in_changes_between_members_as_percent_of_their_mean_size": 38.1}}}, {"quantity": "the free energy of the whole reaction with the neutral reagent, between separate molecules with no explicit water at 25 °C, in kJ/mol", "methods_and_checks": ["Each cluster is a free molecule, whose name gives the bond that breaks after a dash, or as atoms 1 and 2 of its SMILES, and one step's rate isn't a film's etch rate. The functionals' values are def2-TZVPD single points by PySCF 2.15.1, in SMD water unless another continuum is named, on B3LYP-D4's structures, which a learned potential proposed, and with B3LYP-D4's vibrations. Any CCSD(T) is Psi4 1.11's DLPNO, with MP2's correction to the basis limit and ωB97M-V's solvation. The separate reactants are the cluster alone, and the etchant with its waters, each at 1 mol/L but for water, which is pure.", "Against eight measured equilibria, ωB97M-V's net reactions are 28 kJ/mol (109%) too favourable for the four in which HF replaces a borate's OH, and 6 (47%) off on average for the rest.", {"for": ["HF"], "about": "Against the NBS tables (Wagman et al., J. Phys. Chem. Ref. Data 11, Suppl. 2, 1982), ωB97M-V in SMD hydrates a lone HF 14 kJ/mol (43%) too weakly, and a water 4 kJ/mol (16%) too strongly, which by itself makes the side with HF too high."}], "members": [{"member": "water", "ωB97M-V": -34.3, "PBE0-D3(BJ)": -31.2, "r²SCAN-D4": -37.1, "LC-ωPBE-D3(BJ)": -28.9, "CCSD(T)": -34.4, "ωB97M-V in C-PCM": -38.7}, {"member": "HF", "ωB97M-V": -66.6, "PBE0-D3(BJ)": -61.6, "r²SCAN-D4": -71.6, "LC-ωPBE-D3(BJ)": -59.2, "CCSD(T)": -68.1, "ωB97M-V in C-PCM": -69.0}, {"member": "H₃PO₄", "ωB97M-V": -27.6, "PBE0-D3(BJ)": -24.5, "r²SCAN-D4": -27.9, "LC-ωPBE-D3(BJ)": -26.3, "CCSD(T)": -28.0, "ωB97M-V in C-PCM": -27.9}], "agreement": {"margin": 4.0, "all methods": {"on_each_member's_sign": {"agree": 3, "disagree": 0}, "on_each_pair's_order": {"agree": 2, "disagree": 0, "too_close_to_tell": 1}}, "PBE0-D3(BJ) against ωB97M-V": {"on_each_member's_sign": {"agree": 3, "disagree": 0}, "on_each_pair's_order": {"agree": 3, "disagree": 0}, "mean_difference": 3.73, "mean_absolute_difference_as_percent_of_the_mean_size": 8.7, "mean_absolute_difference_in_changes_between_members_as_percent_of_their_mean_size": 4.9}, "r²SCAN-D4 against ωB97M-V": {"on_each_member's_sign": {"agree": 3, "disagree": 0}, "on_each_pair's_order": {"agree": 3, "disagree": 0}, "mean_difference": -2.7, "mean_absolute_difference_as_percent_of_the_mean_size": 6.3, "mean_absolute_difference_in_changes_between_members_as_percent_of_their_mean_size": 12.1}, "LC-ωPBE-D3(BJ) against ωB97M-V": {"on_each_member's_sign": {"agree": 3, "disagree": 0}, "on_each_pair's_order": {"agree": 2, "disagree": 0, "too_close_to_tell": 1}, "mean_difference": 4.7, "mean_absolute_difference_as_percent_of_the_mean_size": 11.0, "mean_absolute_difference_in_changes_between_members_as_percent_of_their_mean_size": 15.6}, "CCSD(T) against ωB97M-V": {"on_each_member's_sign": {"agree": 3, "disagree": 0}, "on_each_pair's_order": {"agree": 3, "disagree": 0}, "mean_difference": -0.667, "mean_absolute_difference_as_percent_of_the_mean_size": 1.6, "mean_absolute_difference_in_changes_between_members_as_percent_of_their_mean_size": 3.6}, "ωB97M-V in C-PCM against ωB97M-V": {"on_each_member's_sign": {"agree": 3, "disagree": 0}, "on_each_pair's_order": {"agree": 3, "disagree": 0}, "mean_difference": -2.37, "mean_absolute_difference_as_percent_of_the_mean_size": 5.5, "mean_absolute_difference_in_changes_between_members_as_percent_of_their_mean_size": 10.5}}}]}